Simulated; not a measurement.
{"formula": "RbAuBr2Cl", "space_group": "C2/m", "property": "relaxed structure and formation energy", "method": {"name": "r²SCAN+rVV10", "program": "dft"}, "notes": ["The values with spin–orbit coupling rest on a further run, with no atom moved. All the others leave it out.", "The hull is built from a list of measured and predicted phases of these elements, in the same method. Most of those were relaxed by a learned potential and then loosely by DFT, which in a few left the potential's cell as it was.", "In our tests the cohesive energies of 22 transition metals missed by 0.4 eV per atom on average, and a compound carries its elements' errors in proportion.", "A label such as Au1 counts that element's sites, in the structure's order.", "The formation energy is relative to bcc Rb, fcc Au, solid Br₂ and Cl₂ molecules."], "caution": "Some of these results are doubtful; see the notes after them.", "values": {"formation_energy_eV_per_atom": -1.065, "energy_above_hull_meV_per_atom": 0, "cohesive_energy_eV_per_atom": 2.85, "band_gap_eV": 0.36, "gap_is_direct": false, "least_direct_gap_eV": 0.44, "density_g_per_cm3": 5.15, "volume_Å3_per_atom": 30.82, "magnetic_order": "none", "formation_energy_with_spin_orbit_eV_per_atom": -1.06, "band_gap_with_spin_orbit_eV": 0.31, "least_direct_gap_with_spin_orbit_eV": 0.39, "dimensions_of_bonding": 3, "is_polar": false, "nearest_neighbours_Å": {"Au–Cl": 2.31, "Au–Br": 2.49, "Rb–Cl": 3.32}, "neighbours": {"Rb": "3 Cl (1 at 3.32 and 2 at 3.70 Å) and 8 Br (6 at 3.63 to 3.72 and 2 at 4.22 Å)", "Au1": "2 Cl at 2.31 Å (180° apart) and 4 Br at 2.96 Å", "Au2": "4 Br at 2.49 Å and 2 Cl at 3.11 Å [AuBr₄ square]", "Br": "2 Au at 2.49 and 2.96 Å (166° apart) and 4 Rb (3 at 3.63 to 3.72 and 1 at 4.22 Å)", "Cl": "2 Au at 2.31 and 3.11 Å and 3 Rb (1 at 3.32 and 2 at 3.70 Å)"}, "lowest_mixture_of_other_formulas": [{"formula": "RbAuBr3", "space_group": "C2/m", "share_of_atoms": 0.556, "formation_energy_eV_per_atom": -0.961, "structure_is_from": "the Materials Project"}, {"formula": "Rb3Au3Cl8", "space_group": "C2/c", "share_of_atoms": 0.311, "formation_energy_eV_per_atom": -1.288, "structure_is_from": "the Materials Project"}, {"formula": "RbAuBr3Cl", "space_group": "P2_1", "share_of_atoms": 0.133, "formation_energy_eV_per_atom": -0.944, "structure_is_from": "our own calculations"}], "energy_above_that_mixture_meV_per_atom": -5}, "structure": {"cell": {"a": 12.599, "b": 7.309, "c": 7.975, "beta": 122.92}, "sites": [["Rb", "4i", 0.2449, 0, 0.7624], ["Au", "2a", 0, 0, 0], ["Au", "2d", 0, 0.5, 0.5], ["Br", "8j", 0.029, 0.2613, 0.3059], ["Cl", "4i", 0.2169, 0, 0.1531]], "relaxed_in": "r²SCAN+rVV10", "before_relaxation": {"source": "a calculated one, made by putting other elements into a structure from the Materials Project or the Crystallography Open Database and relaxing it with the learned potential PET-OMat", "space_group": "C2/m", "cell": {"a": 12.818, "b": 7.457, "c": 8.347, "beta": 118.75}, "sites": [["Rb", "4i", 0.2302, 0, 0.7434], ["Au", "2a", 0, 0, 0], ["Au", "2d", 0, 0.5, 0.5], ["Br", "8j", 0.0376, 0.2644, 0.3218], ["Cl", "4i", 0.2046, 0, 0.1239]]}}, "notes_on_the_results": {"notes": ["DFT reaches this structure both by itself and after a learned potential has taken the relaxation's first steps. No distortion of lower symmetry was looked for, except any that an order of spins or orbitals brings, so the crystal may be unstable against one.", "With a gap as narrow as this crystal's, r²SCAN+rVV10 can put the wrong valley lowest, as it does in Ge.", "Through its 4 Br and 2 Cl, each Au shares corners with 6 Au (Au–Cl/Br–Au 158 to 166°). That count leaves out Rb.", "Another structure of this formula, one from OQMD in space group I4/mmm, lies 5 meV per atom above the crystal, which counts as a tie, and has nearly the same volume.", "No moments survive from a start with parallel spins.", "The band gap is indirect, from a point near k = (0.48, 0, −0.41) to a point near k = (0, 0.5, 0). The least direct gap lies at a point near k = (0, 0.47, 0). Here k is in the reciprocal axes of the conventional cell.", "Spin–orbit coupling changes the gap by at most a third, and on average narrows the direct gaps by under a third of the least one, so the bands are taken not to be inverted by it.", "In r²SCAN+rVV10, a gap as narrow as this crystal's is often half the real one, or less."], "on_the_method": {"known_error": "On compounds with a large volume per atom in our tests, it missed measured formation enthalpies by 0.06 eV per atom and volumes by 1.7% on average. Its competing phases and elements may have used any of our builds. Put on one zero, their energies agreed within 0.13 meV per atom in nine of ten, but about one magnetic run in fifty ended in another state."}}, "run_times": {"relaxation_and_ground_state": ["The learned potential PET-MAD, first guess at the structure, which DFT may not use (10 atoms): 10 s on 4 vCPUs (AMD EPYC).", "r²SCAN+rVV10 single point, 3 runs (10 atoms): from 12 s (48 k-points) to 16 s (3×3×3 k-mesh, spin-polarised) on 4 vCPUs (Intel Xeon), summing to 41 s.", "r²SCAN+rVV10 single point, 3 runs (10 atoms): from 7 s (5×5×5 k-mesh) to 9 s (128 k-points) on 16 vCPUs (Intel Xeon), summing to 24 s.", "r²SCAN+rVV10 relaxation, 3 runs (10 atoms): from 6 s (36 k-points, 2 steps) to 17 s (72 k-points, 8 steps) on 16 vCPUs (Intel Xeon), summing to 34 s.", "r²SCAN+rVV10 single point with band energies, 2 runs (10 atoms, 72 k-points): 11 s (bands at 116 k-points) and 11 s (bands at 45 k-points) on 16 vCPUs (Intel Xeon).", "r²SCAN+rVV10 single point with band energies (10 atoms, 72 k-points, bands at 15 k-points): 19 s on 4 vCPUs (Intel Xeon).", "r²SCAN+rVV10+SOC single point with band energies, 2 runs (10 atoms, 48 k-points): 11 s (bands at 11 k-points) and 21 s (with a search for the band edges over many further k-points) on 16 vCPUs (Intel Xeon).", "Together these used 35 vCPU-minutes."]}}